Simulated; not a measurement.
{"formula": "C9H12N4O4S", "space_group": "P-1", "property": "electric field gradients and quadrupole couplings", "method": {"name": "r²SCAN+rVV10", "program": "dft", "known_error": "In our tests on 74 crystals, 83 quadrupole couplings of various elements lay typically 10% from the measured ones, and within 25% four times in five, though small ones can be far off."}, "notes": ["The gradients are for atoms at rest. Vzz is the tensor's principal value of largest size. A coupling is the size of eQVzz/h, for the isotope's tabulated quadrupole moment Q (Stone, IAEA, INDC(NDS)-0833, 2021). A site's number counts its element's sites in the structure's order.", "Our tests had no ²H, and no ¹⁴N in a molecule. Where water or a CH₃, NH₃ or NH₄ group turns, a measured coupling is an average, and can be far smaller.", "The remaining notes are on the crystal's structure and ground state.", "In a crystal of molecules, the gap in r²SCAN+rVV10 was typically 35 to 45% narrower than by G₀W₀ in our tests."], "caution": "Some of these results are doubtful; see the notes after them.", "structure": {"cell": {"a": 7.773, "b": 8.744, "c": 9.43, "alpha": 65.66, "beta": 83.31, "gamma": 81.8}, "sites": [["C", "2i", 0.1363, 0.3612, 0.4248], ["C", "2i", 0.1785, 0.275, 0.9504], ["C", "2i", 0.2324, 0.8719, 0.1038], ["C", "2i", 0.2879, 0.5121, 0.7187], ["C", "2i", 0.2897, 0.9554, 0.474], ["C", "2i", 0.2891, 0.5451, 0.2047], ["C", "2i", 0.2949, 0.9926, 0.9625], ["C", "2i", 0.3052, 0.7197, 0.0984], ["C", "2i", 0.353, 0.7723, 0.5168], ["H", "2i", 0.0142, 0.3721, 0.4907], ["H", "2i", 0.1151, 0.5289, 0.8935], ["H", "2i", 0.128, 0.2853, 0.3594], ["H", "2i", 0.1464, 0.8918, 0.1937], ["H", "2i", 0.1504, 0.9786, 0.4563], ["H", "2i", 0.242, 0.3082, 0.503], ["H", "2i", 0.3136, 0.9928, 0.5665], ["H", "2i", 0.327, 0.7258, 0.4313], ["H", "2i", 0.3476, 0.2234, 0.795], ["H", "2i", 0.358, 0.0324, 0.3653], ["H", "2i", 0.4724, 0.6742, 0.9199], ["H", "2i", 0.4917, 0.745, 0.5355], ["O", "2i", 0.1649, 0.5316, 0.3181], ["O", "2i", 0.2601, 0.679, 0.6641], ["O", "2i", 0.3816, 0.4321, 0.6541], ["O", "2i", 0.3775, 0.4245, 0.1905], ["N", "2i", 0.1935, 0.4437, 0.859], ["N", "2i", 0.2745, 0.1674, 0.8971], ["N", "2i", 0.3972, 0.9211, 0.8766], ["N", "2i", 0.402, 0.7561, 0.962], ["S", "2i", 0.0461, 0.2246, 0.1119]], "relaxed_in": "r²SCAN+rVV10", "starting_structure": "a measured one from the Crystallography Open Database"}, "values": {"sites": {"C1": {"Vzz_1e21_V_per_m2": 5.26, "asymmetry": 0.08}, "C2": {"Vzz_1e21_V_per_m2": -2.18, "asymmetry": 0.83}, "C3": {"Vzz_1e21_V_per_m2": 1.39, "asymmetry": 0.85}, "C4": {"Vzz_1e21_V_per_m2": 2.17, "asymmetry": 0.83}, "C5": {"Vzz_1e21_V_per_m2": 0.81, "asymmetry": 0.42}, "C6": {"Vzz_1e21_V_per_m2": -3.04, "asymmetry": 0.99}, "C7": {"Vzz_1e21_V_per_m2": -1.52, "asymmetry": 0.56}, "C8": {"Vzz_1e21_V_per_m2": -1.64, "asymmetry": 0.61}, "C9": {"Vzz_1e21_V_per_m2": 5.38, "asymmetry": 0.06}, "H1": {"Vzz_1e21_V_per_m2": 2.77, "asymmetry": 0.1, "isotope": "2H", "quadrupole_coupling_size_MHz": 0.192, "highest_NQR_line_MHz": 0.149}, "H2": {"Vzz_1e21_V_per_m2": 2.87, "asymmetry": 0.21, "isotope": "2H", "quadrupole_coupling_size_MHz": 0.198, "highest_NQR_line_MHz": 0.159}, "H3": {"Vzz_1e21_V_per_m2": 2.69, "asymmetry": 0.1, "isotope": "2H", "quadrupole_coupling_size_MHz": 0.186, "highest_NQR_line_MHz": 0.144}, "H4": {"Vzz_1e21_V_per_m2": 3.04, "asymmetry": 0.05, "isotope": "2H", "quadrupole_coupling_size_MHz": 0.21, "highest_NQR_line_MHz": 0.16}, "H5": {"Vzz_1e21_V_per_m2": 2.82, "asymmetry": 0.04, "isotope": "2H", "quadrupole_coupling_size_MHz": 0.195, "highest_NQR_line_MHz": 0.148}, "H6": {"Vzz_1e21_V_per_m2": 2.76, "asymmetry": 0.09, "isotope": "2H", "quadrupole_coupling_size_MHz": 0.191, "highest_NQR_line_MHz": 0.147}, "H7": {"Vzz_1e21_V_per_m2": 2.76, "asymmetry": 0.03, "isotope": "2H", "quadrupole_coupling_size_MHz": 0.191, "highest_NQR_line_MHz": 0.145}, "H8": {"Vzz_1e21_V_per_m2": 2.7, "asymmetry": 0.09, "isotope": "2H", "quadrupole_coupling_size_MHz": 0.186, "highest_NQR_line_MHz": 0.144}, "H9": {"Vzz_1e21_V_per_m2": 2.89, "asymmetry": 0.2, "isotope": "2H", "quadrupole_coupling_size_MHz": 0.2, "highest_NQR_line_MHz": 0.16}, "H10": {"Vzz_1e21_V_per_m2": 2.74, "asymmetry": 0.03, "isotope": "2H", "quadrupole_coupling_size_MHz": 0.189, "highest_NQR_line_MHz": 0.143}, "H11": {"Vzz_1e21_V_per_m2": 3.02, "asymmetry": 0.17, "isotope": "2H", "quadrupole_coupling_size_MHz": 0.209, "highest_NQR_line_MHz": 0.165}, "H12": {"Vzz_1e21_V_per_m2": 2.75, "asymmetry": 0.09, "isotope": "2H", "quadrupole_coupling_size_MHz": 0.19, "highest_NQR_line_MHz": 0.146}, "O1": {"Vzz_1e21_V_per_m2": 15.5, "asymmetry": 0.39, "isotope": "17O", "quadrupole_coupling_size_MHz": 9.61, "highest_NQR_line_MHz": 2.8}, "O2": {"Vzz_1e21_V_per_m2": 15.7, "asymmetry": 0.47, "isotope": "17O", "quadrupole_coupling_size_MHz": 9.69, "highest_NQR_line_MHz": 2.8}, "O3": {"Vzz_1e21_V_per_m2": -13.0, "asymmetry": 0.44, "isotope": "17O", "quadrupole_coupling_size_MHz": 8.07, "highest_NQR_line_MHz": 2.34}, "O4": {"Vzz_1e21_V_per_m2": -14.0, "asymmetry": 0.25, "isotope": "17O", "quadrupole_coupling_size_MHz": 8.64, "highest_NQR_line_MHz": 2.56}, "N1": {"Vzz_1e21_V_per_m2": -7.41, "asymmetry": 0.47, "Vzz_axis": "at 87° to the line to its nearest atom, an H", "isotope": "14N", "quadrupole_coupling_size_MHz": 3.66, "highest_NQR_line_MHz": 3.18}, "N2": {"Vzz_1e21_V_per_m2": -6.63, "asymmetry": 0.55, "Vzz_axis": "at 89° to the line to its nearest atom, an H", "isotope": "14N", "quadrupole_coupling_size_MHz": 3.27, "highest_NQR_line_MHz": 2.9}, "N3": {"Vzz_1e21_V_per_m2": -8.29, "asymmetry": 0.8, "Vzz_axis": "at 67° to its shortest bond (to N)", "isotope": "14N", "quadrupole_coupling_size_MHz": 4.09, "highest_NQR_line_MHz": 3.89}, "N4": {"Vzz_1e21_V_per_m2": -5.46, "asymmetry": 0.94, "Vzz_axis": "at 90° to the line to its nearest atom, an H", "isotope": "14N", "quadrupole_coupling_size_MHz": 2.7, "highest_NQR_line_MHz": 2.66}, "S": {"Vzz_1e21_V_per_m2": 20.2, "asymmetry": 0.78, "isotope": "33S", "quadrupole_coupling_size_MHz": 33.8, "highest_NQR_line_MHz": 18.6}}}, "ground_state": {"method": "r²SCAN+rVV10", "program": "dft", "energy_above_hull_meV_per_atom": 214, "magnetic_order": "none"}, "notes_on_the_results": {"notes": ["By Löwdin's projections, N1's p orbital along the axis of Vzz holds 1.59 electrons, and the two across it 1.24 each on average; N2's p orbital along the axis of Vzz holds 1.56 electrons, and the two across it 1.25 each on average; N3's p orbital along the axis of Vzz holds 1.53 electrons, and the two across it 1.12 each on average. These counts move charge from anions to cations, so they compare only between sites with like neighbours, and to about 0.03 electron. In our tests such counts followed large changes of a gradient, but not always those of about 10%.", "Where the asymmetry is near 1, Vzz's sign and axis say little.", "The remaining notes are on the crystal's structure and ground state.", "Its volume ends 7% smaller than in the measured structure from which it began. The calculation leaves out thermal and zero-point expansion."]}, "run_times": {"this_property": ["r²SCAN+rVV10 single point with electric field gradients (60 atoms, 72 k-points): 41 s on 16 vCPUs (AMD EPYC).", "r²SCAN+rVV10 single point (60 atoms, 72 k-points): 62 s on 16 vCPUs (Intel Xeon).", "Together these used 27 vCPU-minutes."]}}